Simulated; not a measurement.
{"formula": "Ca2MnTa2O8", "space_group": "C2/c", "property": "band gap", "method": {"name": "HSE06, without phonons or spin–orbit coupling, but for the values that name the coupling", "program": "dft", "known_error": "In our tests on 44 magnetic insulators of 3d metals, HSE06 missed the measured gap, mostly an edge of absorption, by 0.7 eV on average, and was usually too wide."}, "notes": ["Whether the gap is direct is judged in the zone of the magnetic cell, which is twice as large as the crystal's primitive cell and folds its bands.", "Excitations within a partly filled d shell can absorb light far below this gap.", "That is with the moments along c, and is only an estimate, since a magnet's band edges may be other states in the two methods.", "The remaining notes are on the crystal's structure and ground state.", "r²SCAN+U can choose the wrong magnetic order, or give one to a crystal that really has none."], "values": {"band_gap_eV": 4.42, "gap_type": "indirect, but nearly direct", "least_direct_gap_eV": 4.45, "band_gap_with_spin_orbit_eV": 4.39, "sizes_of_the_largest_moments_within_atomic_spheres_μB": {"Mn": 4.24}}, "structure": {"cell": {"a": 18.979, "b": 6.353, "c": 5.442, "beta": 91.67}, "sites": [["Ca", "8f", 0.2093, 0.1742, 0.2446], ["Mn", "4e", 0, 0.1422, 0.25], ["Ta", "8f", 0.1136, 0.3528, 0.7529], ["O", "8f", 0.0586, 0.1519, 0.5898], ["O", "8f", 0.0717, 0.3785, 0.0847], ["O", "8f", 0.1829, 0.438, 0.4954], ["O", "8f", 0.1856, 0.155, 0.8429]], "relaxed_in": "r²SCAN+U (U = 1.7 eV on Mn)", "starting_structure": "a calculated one from the Materials Project"}, "ground_state": {"method": "r²SCAN+U", "program": "dft", "energy_above_hull_meV_per_atom": 78, "band_gap_eV": 3.44, "band_gap_with_spin_orbit_eV": 3.41, "magnetic_order": "antiferromagnetic"}, "notes_on_the_results": {"notes": ["The gap with spin–orbit coupling is HSE06's, less the 0.03 eV that the coupling takes from the gap in r²SCAN+U on this structure."]}, "run_times": {"this_property": ["HSE06 single point with band energies (52 atoms, 12 k-points, bands at 7 k-points, spin-polarised): 2.1 min on 32 vCPUs (AMD EPYC)."]}}